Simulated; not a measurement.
{"formula": "LaHO", "space_group": "P4/nmm", "property": "orbital make-up of the electronic states", "method": {"name": "r²SCAN, with Löwdin's projections of the states", "program": "our DFT code", "known_error": "In our tests on 61 crystals, our DFT code and VASP agreed within 0.05 eV on a centre and 1 point on a share nine times in ten, but another choice of orbitals often changes a share by 10 to 60% of itself, and typically moves a centre by 0.1 eV, or by 0.3 for an early metal's d and 0.7 for a metal's p."}, "notes": ["Our DFT code projects the states on free atoms' orbitals, made orthogonal by Löwdin's method, and our own script averages over energy, so counts and shares are approximate.", "A shell's centre is the mean energy of the middle 80% of its filled states, over all its element's atoms, and its marks are the means around their 10% and 90% points. Its count includes its share of the bonds, so a formally empty shell has one too.", "What a shell has below the lowest energy that is counted, as in the 2s bands of N, O and F, is left out, so its count can be short.", "Energies are from the valence-band top, and states are counted down to −12 eV. A shell may have gaps between its marks, so its centre is a mean and needn't be a level. Weight in a distant band can pull a mark far out, and the centre too.", "The shares of the highest filled and the lowest empty state are means over any states that are degenerate with them. Those within 0.3 eV can differ, since a flatter band nearby can outweigh that state.", "The rest of the states lies in shells that aren't named, such as most elements' outer s, or in no orbital, as between the atoms. Most metals' empty p shells aren't projected on, so their neighbours' counts and shares take in part of that weight.", "The d shell of La is wide enough to take in part of the neighbours' states, so its weight in the filled states can be too high.", "The f shell of La is empty in the free atom, so its count is mixed in from other states, and its weight in the filled states depends much on the projection.", "r²SCAN puts the empty f levels of La too low, so their share of the lowest empty states can be too high.", "The remaining notes are on the crystal's structure and ground state.", "The gap in r²SCAN is typically 20 to 30% too narrow, by our tests."], "structure": {"origin_choice": 2, "cell": {"a": 8.074, "c": 5.713}, "sites": [["La", "2a", 0.75, 0.25, 0], ["La", "2c", 0.25, 0.25, 0.0581], ["La", "4e", 0, 0, 0.5], ["O", "8i", 0.25, 0.5139, 0.2588], ["H", "8i", 0.25, 0.0189, 0.7572]], "relaxed_in": "r²SCAN", "starting_structure": "a calculated one from the Materials Project"}, "values": {"filled_shells": {"La 5d": {"electrons_per_atom": 1.3, "centre_eV": -2.1, "lower_mark_eV": -3.0, "upper_mark_eV": -1.0}, "La 4f": {"electrons_per_atom": 0.2, "centre_eV": -1.28, "lower_mark_eV": -2.4, "upper_mark_eV": -0.4}, "O 2p": {"electrons_per_atom": 4.7, "centre_eV": -1.9, "lower_mark_eV": -2.9, "upper_mark_eV": -1.0}, "H 1s": {"electrons_per_atom": 1.2, "centre_eV": -1.38, "lower_mark_eV": -2.9, "upper_mark_eV": -0.4}}, "shares_within_0.3_eV_of_the_valence_band_top_percent": {"H 1s": 58, "O 2p": 20, "La 4f": 9, "La 5d": 9, "the rest": 5}, "shares_within_0.3_eV_of_the_conduction_band_bottom_percent": {"La 5d": 76, "La 4f": 10, "O 2p": 10, "H 1s": 1, "the rest": 4}, "shares_of_the_highest_filled_state_percent": {"H 1s": 64, "O 2p": 17, "La 4f": 12, "La 5d": 4, "the rest": 2}, "shares_of_the_lowest_empty_state_percent": {"La 5d": 82, "O 2p": 8, "La 4f": 6, "the rest": 4}}, "ground_state": {"method": "r²SCAN", "program": "our DFT code", "energy_above_hull_meV_per_atom": 0, "magnetic_order": "none"}, "run_times": {"this_property": ["Our DFT code, r²SCAN single point with density of states (24 atoms, 45 k-points, 490-point k-mesh for the density of states): 26 s on 16 vCPUs (AMD EPYC)."]}}